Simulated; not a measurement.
{"formula": "Mg2SnS4", "space_group": "Pnma", "property": "relaxed structure and formation energy", "method": {"name": "r²SCAN", "program": "dft", "known_error": "On compounds other than oxides and halides in our tests, it missed measured formation enthalpies by 0.06 eV per atom and volumes by 1.6% on average. Its competing phases and elements may have used one too. Put on one zero, their energies agreed within 0.13 meV per atom in nine of ten, but about one magnetic run in fifty ended in another state."}, "notes": ["A learned potential took the relaxation's first steps, and DFT finished it. No distortion of lower symmetry was looked for, except any that an order of spins or orbitals brings, so the crystal may be unstable against one.", "The values with spin–orbit coupling rest on a further run, with no atom moved. All the others leave it out.", "The hull is built from a list of measured and predicted phases of these elements, in the same method. Most of those were relaxed by a learned potential and then loosely by DFT, which in a few left the potential's cell as it was.", "A label such as Mg1 counts that element's sites, in the structure's order.", "The formation energy is relative to hcp Mg, grey Sn and orthorhombic S₈.", "Our list of phases has no other structure of this formula, so none was compared.", "The gap in r²SCAN is typically 20 to 30% too narrow, by our tests."], "values": {"formation_energy_eV_per_atom": -1.159, "energy_above_hull_meV_per_atom": 10, "cohesive_energy_eV_per_atom": 3.8, "band_gap_eV": 2.67, "gap_is_direct": false, "least_direct_gap_eV": 2.68, "density_g_per_cm3": 3.21, "volume_Å3_per_atom": 21.87, "magnetic_order": "none", "formation_energy_with_spin_orbit_eV_per_atom": -1.157, "band_gap_with_spin_orbit_eV": 2.66, "least_direct_gap_with_spin_orbit_eV": 2.66, "dimensions_of_bonding": 3, "is_polar": false, "nearest_neighbours_Å": {"Sn–S": 2.37, "Mg–S": 2.55}, "neighbours": {"Mg1": "6 S (2 at 2.55, 2 at 2.63 and 2 at 2.66 Å) [MgS₆ octahedron, angles 83 to 97°]", "Mg2": "6 S at 2.56 to 2.74 Å [MgS₆ octahedron, angles 81 to 97°]", "Sn": "4 S (1 at 2.37, 2 at 2.40 and 1 at 2.41 Å) [SnS₄ tetrahedron, angles 99 to 118°]", "S1": "1 Sn at 2.41 Å and 3 Mg (1 at 2.56 and 2 at 2.63 Å)", "S2": "1 Sn at 2.37 Å and 3 Mg (2 at 2.55 and 1 at 2.61 Å)", "S3": "1 Sn at 2.40 Å and 3 Mg (1 at 2.62, 1 at 2.66 and 1 at 2.74 Å)"}, "shortest_distances_of_other_pairs_Å": {"Mg–Sn": 3.46, "Mg–Mg": 3.77}, "lowest_mixture_of_other_formulas": [{"formula": "MgS", "space_group": "Fm-3m", "share_of_atoms": 0.571, "formation_energy_eV_per_atom": -1.677, "structure_is_from": "the Materials Project"}, {"formula": "SnS2", "space_group": "P-3m1", "share_of_atoms": 0.429, "formation_energy_eV_per_atom": -0.492, "structure_is_from": "the Materials Project"}], "energy_above_that_mixture_meV_per_atom": 10}, "measured": ["Measured: band gap 2.05 eV (orthorhombic, approximate).", "Measured: density 3.237 g/cm³ (orthorhombic, single crystal, calculated from X-ray cell)."], "structure": {"cell": {"a": 13.011, "b": 7.541, "c": 6.242}, "sites": [["Mg", "4a", 0, 0, 0], ["Mg", "4c", 0.2306, 0.25, 0.4987], ["Sn", "4c", 0.41, 0.25, 0.9247], ["S", "4c", 0.0752, 0.25, 0.7511], ["S", "4c", 0.4078, 0.25, 0.3036], ["S", "8d", 0.1683, 0.5041, 0.2428]], "relaxed_in": "r²SCAN", "before_relaxation": {"source": "a calculated one from the Materials Project", "space_group": "Pnma", "cell": {"a": 13, "b": 7.541, "c": 6.242}, "sites": [["Mg", "4a", 0, 0, 0], ["Mg", "4c", 0.2298, 0.25, 0.4947], ["Sn", "4c", 0.4094, 0.25, 0.9231], ["S", "4c", 0.075, 0.25, 0.7506], ["S", "4c", 0.408, 0.25, 0.3016], ["S", "8d", 0.1687, 0.5043, 0.2404]]}}, "notes_on_the_results": {"notes": ["Through its 6 S, Mg1 shares edges with 4 Mg and 2 Sn, and corners with 4 Mg (Mg–S–Mg 126 to 131°) and 2 Sn. Through its 6 S, Mg2 shares edges with 2 Mg and 1 Sn, and corners with 8 Mg (Mg–S–Mg 126 to 133°) and 4 Sn. Through its 4 S, Sn shares edges with 3 Mg, and corners with 6 Mg.", "The relaxed crystal is itself among the listed phases, one from the Materials Project, and the Materials Project or the COD lists a sample in its space group.", "No moments survive from a start with parallel spins.", "The band gap is indirect, from Γ to a point near k = (0, 0, 0.33). The least direct gap lies at Γ. Here k is in the reciprocal axes of the conventional cell."]}, "run_times": {"relaxation_and_ground_state": ["r²SCAN single point, 2 runs (28 atoms): 14 s (12 k-points) and 31 s (18 k-points, spin-polarised) on 4 vCPUs (AMD EPYC).", "r²SCAN single point (28 atoms, 64 k-points): 10 s on 16 vCPUs (AMD EPYC).", "r²SCAN relaxation (28 atoms, 18 k-points, 5 steps): 12 s on 16 vCPUs (AMD EPYC).", "r²SCAN single point with band energies, 2 runs (28 atoms, 18 k-points): 8 s (bands at 11 k-points) and 14 s (bands at 48 k-points) on 16 vCPUs (AMD EPYC).", "r²SCAN+SOC single point with band energies (28 atoms, 12 k-points, bands at 13 k-points): 22 s on 16 vCPUs (AMD EPYC).", "Together these used 21 vCPU-minutes."]}}